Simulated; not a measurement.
{"formula": "NaCa2IO6", "space_group": "P2_1/c", "property": "large polarons", "method": {"name": "r²SCAN, by Fröhlich's model and Feynman's solution of it, from the band masses, the Born charges and the vibrations at Γ", "program": "dft", "known_error": "In our tests on six simple semiconductors and halides, the electrons' coupling lay within 20% of the value that follows from measurements in five (listed by Devreese, arXiv:cond-mat/0004497) and was half of it in CuCl (whose measured phonon we took from memory), and holes, edges of d or f bands and compounds of Pb, Bi or Po weren't tested."}, "notes": ["Spin–orbit coupling is left out. Where an edge is made of the levels of I, other than s levels, it can change that carrier's mass severalfold, and the other values change with the mass.", "Masses are in electron masses, at the polar phonons' energy from each band edge, and α is the Fröhlich coupling. The model leaves out short-range forces, which can trap a carrier whatever its α.", "Here k is in the reciprocal vectors of the cell that is given.", "The remaining notes are on the crystal's structure and ground state.", "The gap in r²SCAN is typically 20 to 30% too narrow, by our tests."], "caution": "Some of these results are doubtful; see the notes after them.", "structure": {"cell": {"a": 5.517, "b": 5.797, "c": 9.566, "beta": 124.07}, "sites": [["Na", "2a", 0, 0, 0], ["Ca", "4e", 0.2246, 0.0593, 0.7436], ["I", "2d", 0.5, 0, 0.5], ["O", "4e", 0.1769, 0.1749, 0.4543], ["O", "4e", 0.2636, 0.7333, 0.4276], ["O", "4e", 0.3933, 0.0565, 0.2789]], "relaxed_in": "r²SCAN", "starting_structure": "a calculated one from the Materials Project"}, "values": {"electron_frohlich_coupling": 2.92, "electron_polaron_binding_meV": 177, "electron_polaron_mass_m_e": 1.3, "hole_frohlich_coupling": null, "hole_polaron_binding_meV": null, "hole_polaron_mass_m_e": null, "mean_longitudinal_polar_phonon_meV": 58}, "ground_state": {"method": "r²SCAN", "program": "dft", "energy_above_hull_meV_per_atom": 0, "magnetic_order": "none"}, "notes_on_the_results": {"notes": ["ε∞ is 3.16 and ε₀ is 10.3, and 1/ε∞ − 1/ε₀, as a mean over directions, is 0.218. The longitudinal polar modes that screen most lie between 31 and 93 meV.", "Electrons, at Γ: the conductivity mass is 0.72, and α uses ⟨√m⟩² = 0.72. Summed over the polar modes, α is 2.92, and with a mean phonon of 58 meV the length √(ħ/2mω) is 9.5 Å. The polaron is bound by 177 meV, and its mass is 1.3.", "Holes, at the zone-boundary point k = (0.5, 0, 0): the conductivity mass is 11, and α uses ⟨√m⟩² = 14, over 2 bands. Summed over the polar modes, α is 12.44, and with a mean phonon of 59 meV the length √(ħ/2mω) is 2.2 Å. The polaron is bound by 1130 meV, and its mass is 36000. With the band's anisotropy, the coupling is taken to add to the polaron's mass as α = 20.70 would in a round band. The bands' mixing, which is left out, would make the polaron heavier. By direction and band, the masses run from about 3.3 to 370 or more, so one mass stands for them only roughly. The polaron's binding and mass are unsure, since so strongly coupled a carrier may well trap itself and hop, which a large polaron's model doesn't describe. None of these numbers for the holes counts as a value, since in r²SCAN another valley at a point near k = (0.08, 0.45, 0.27), or a flat stretch of the band, lies within 0.05 eV of their edge, and the model leaves that out."]}, "run_times": {"this_property": ["r²SCAN DFPT Γ-point phonons, permittivity and Born charges with their ground state (20 atoms, 36 k-points, further k-points of its own for the field's response): 41 s on 16 vCPUs (AMD EPYC).", "r²SCAN single point with band energies, 2 runs (20 atoms, 36 k-points, bands at 105 k-points): 11 to 16 s each on 16 vCPUs (AMD EPYC).", "r²SCAN single point with band energies, 2 runs (20 atoms, 36 k-points): 14 s (bands at 25 k-points) and 16 s (bands at 30 k-points) on 4 vCPUs (AMD EPYC).", "Together these used 20 vCPU-minutes."]}}